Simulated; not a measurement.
{"title": "HI breaking the Ge–Ge chain bond of (*Ge)(*GeH)₂GeI, on Ge(110), with one H on each top Ge atom", "sort": "cleavage of a chain bond", "process": "chemical etching, by neutral molecules or atoms in a vacuum, with no ions, light or solvent", "equation": "(*Ge)(*GeH)₂GeI + HI(g) → (*Ge)(*GeH)GeI₂ + *GeH₂", "notation": "A star marks an atom that is bound to the rest of the solid, a dot a dangling bond, and (g) one molecule or atom in the gas.", "surface": "Ge(110), with one H on each top Ge atom. On the reacting Ge atom, I took the place of H.", "molecules": ["HI, hydrogen iodide"], "series": [{"series": "A molecule breaks one of a surface atom's bonds (the proton's relay: none; the surface: Ge(110), with one H on each top Ge atom; the site: 1; the bond: to *GeH (a chain bond); the atom's end groups: I; the atom's bonds to the solid: 3)", "what_changes": "the etchant", "here": "HI"}, {"series": "A molecule breaks one of a surface atom's bonds (the etchant: HI; the proton's relay: none; the surface: Ge(110), with one H on each top Ge atom; the site: 1; the atom's end groups: I; the atom's bonds to the solid: 3; the kind of bond: one to the solid)", "what_changes": "the bond", "here": "to *GeH (a chain bond)"}, {"series": "A molecule breaks one of a surface atom's bonds (the etchant: HI; the proton's relay: none; the atom's end groups: I; the atom's bonds to the solid: 3; the kind of bond: one to the solid)", "what_changes": "the surface and its site, and where an atom has unlike bonds the one that breaks", "here": "Ge(110), with one H on each top Ge atom; site 1; (*Ge)(*GeH)₂GeI; bond to *GeH (a chain bond)"}, {"series": "A molecule breaks one of a surface atom's bonds (the etchant: HI; the proton's relay: none; the surface: Ge(110), with one H on each top Ge atom; the site: 1; the atom's end groups at first: I; the kind of bond: one to the solid; the earlier steps' gas: HI)", "what_changes": "the number of earlier steps on that atom, and where an atom has unlike bonds the one that breaks", "here": "0, (*Ge)(*GeH)₂GeI, bond to *GeH (a chain bond)"}, {"series": "A molecule breaks one of a surface atom's bonds (the etchant: HX; the proton's relay: none; the surface: Ge(110), with one H on each top Ge atom; the site: 1; the bond: to *GeH (a chain bond); the atom's end groups: X; the atom's bonds to the solid: 3)", "what_changes": "the halogen X", "here": "I"}], "method": {"slab": "The slab was cut from the bulk crystal, with 5 atomic layers and an H-capped back. The lowest layer and its H are held. For this record DFT relaxed all but the 24 held atoms of the slab's 84 (Ge₆₀H₂₃I), in a periodic cell of 12.00 by 11.31 Å at 90° (1.36 nm²) that is 27.5 Å high. The cell's sides and the held atoms' places were set beforehand, with our DFT code, another plane-wave PAW code.", "dft": "Plane-wave PAW DFT in VASP 6.6.1, with a cutoff of 500 eV, a 2×2 mesh of k-points shifted from Γ by 0.5 and 0.5 of a step, Gaussian smearing of 0.01 eV and a dipole correction. Each gas is one molecule in a box, at the same cutoff. The PAW datasets are VASP's Ge_GW, Ge_d, H_GW and I, whose projectors are applied in real space on slabs. Of an element's two, the one with the d shell as valence is for its atoms in the bonds that the search named, those that leave, those bound to N, O or F before the step, and a gas's. Structures were converged on r²SCAN+rVV10's own forces, to 0.045 eV/Å unless a doubt says otherwise, by our optimiser, in which a learned potential only chooses the next point. Each energy is then a single point from a fresh start, with its total moment held at a whole number. Where a closed shell on a slab had orbitals that polarise easily, or a narrow gap, a start with opposed moments was tried too, and a triplet if that won, if the gap was narrow or, in r²SCAN+rVV10, if one atom had filled and empty levels close together. A molecule with a small gap was tried at other total moments. Other methods began from r²SCAN+rVV10's moments, and on a slab kept an open shell's total. The lowest state is given, and that search can miss a lower one. The values in HSE06-D3(BJ), rev-vdW-DF2 and RPBE are such single points on r²SCAN+rVV10's structures, and not those methods' own minima or saddles. RPBE has no dispersion term, so can put a state that dispersion binds, as it does a large adsorbed molecule, far too high. Short launches in RPBE start each run, seed its spins, and print the charges of r²SCAN+rVV10's orbitals, which they then hold still. Their energies and forces, of which VASP can warn, aren't used. HSE06's exact exchange is on VASP's coarser grid (PRECFOCK = Fast), which by an estimate puts about 1% of such cases off by 0.02 to 0.05 eV, or over 10% of a small value.", "search": "Paths were searched with the potential PET-MAD (PET-MAD-S 1.6, learned from r²SCAN without spin), with D3(BJ) added. From 2 choices of reacting atoms it relaxed 286 poses with the bonds half made, tried to climb from 7 of them to saddles, and drove the bonds from 30 other starts, and found 33 paths, repeats included. 2 of the lowest paths were then tried in DFT. A path, or another reaction altogether, may exist. Beside those counts, a second search from 23 new starts, with another learned potential, offered DFT no further path.", "zero_point_terms": "They are harmonic, from the vibrations of 12 atoms at and around the reacting bonds, with all the others held. DFT's are from central differences of 0.03 Å, which soften the turning of an X–H, so that a free H₂'s or HF's reads up to about 200i cm⁻¹. "}, "known_errors": ["Where 17 saddles from the same search were set against experiments, mostly for small molecules on silicon and metals, r²SCAN+rVV10's energy from the gas was off by 0.38 eV on average (70% of their mean size), and too low in 16. Against seven measured activation energies of eliminations from silanes, halodisilanes and germanes in the gas, r²SCAN+rVV10 with zero-point terms was off by 0.18 eV on average (8%), and missed our mark on the changes between like reactions (0.28 eV off, or about 100% of their mean size). On those molecules ωB97M-V (7%) and CCSD(T) (5%) met our marks. The highest step of one atom's removal didn't predict the measured activation energies of eight whole etches of Si and SiO₂, and missed our mark. Three of those, all by halogens or their atoms, had a stage for which no path to a stable product was found, and the other five were off by 0.8 eV on average (about 80%). These checks, and any counts of repeated searches, are from calculations in our DFT code, another code. The quickest 26 of 28 steps that were searched afresh in both codes had the same sort of outcome, though in one a search found only a part of the path. Their r²SCAN+rVV10 barriers and other energies differed by a mean 0.018 eV (under 2%), and by at most 0.05 eV but for two reaction energies (0.13 and 0.28 eV), whose searches probably found different products. The other 2 weren't compared.", "In a random 44 steps with a whole barrier, a harder search from another seed moved that by a mean 0.04 eV (3%), and lowered no highest saddle by over 0.05 eV, but in two it found only a barrier 0.3 or 0.5 eV (5 or 48%) higher. Of eight with a partial or stray path, it lowered one by 1.05 eV (75% of those barriers' mean). Of 11 with no barrier, it gave a saddle in one. ", "Energies are electronic ones, extrapolated to no smearing, with no zero-point, thermal or entropy terms and no spin–orbit coupling. They hold for this slab and coverage, and the slab's size wasn't varied for this case."], "reacting_bonds": {"mechanism_searched": "The reacting Ge atom gains I, and the Ge atom from which it parts gains H.", "where_the_product's_search_began": "directly", "bonds_to_form": ["Ge49–I85", "Ge55–H86"], "bonds_to_break": ["I85–H86", "Ge49–Ge55"]}, "outcome": "No path for this step was found, so the barrier is unknown. The search ended thus: “It reacted in another way first.” The product is the lowest that a separate search with the potential found, relaxed by DFT.", "values": [{"quantity": "barrier", "definition": "No path was found.", "eV": null}, {"quantity": "adsorption energy", "definition": "The energy of the adsorbed complex less that of the reactants apart. It's negative where the gas binds, before it reacts. Only places near the reacting sites were searched.", "eV": {"r²SCAN+rVV10": -0.24, "HSE06-D3(BJ)": -0.34, "rev-vdW-DF2": -0.27, "RPBE": 0.01}, "agreement": "The slab's 3 methods with dispersion agree on the sign, and span 0.10 eV, or 42% of r²SCAN+rVV10's value.", "zero_point_term_to_add_eV": {"r²SCAN+rVV10": 0.02}}, {"quantity": "reaction energy", "definition": "The energy of the surface after the step less that of the reactants apart. It's negative where the step releases energy.", "eV": {"r²SCAN+rVV10": 1.31, "HSE06-D3(BJ)": 1.18, "rev-vdW-DF2": 1.14, "RPBE": 1.76}, "agreement": "The slab's 3 methods with dispersion agree on the sign, and span 0.17 eV, or 13% of r²SCAN+rVV10's value. RPBE, without dispersion, has the same sign as r²SCAN+rVV10.", "zero_point_term_to_add_eV": {"r²SCAN+rVV10": 0.06}}], "states": {"about": "All of these are r²SCAN+rVV10's, unless a key names another method. An atom's number is its place in the cell, and a bonded neighbour is any atom within about 1.3 times the sum of the covalent radii, which at a saddle can be a mere contact. Energies count from the surface before the step, with any arriving gas far away. Stiff vibrations are the harmonic ones above 1300 cm⁻¹, of the atoms around the reacting bonds alone. A slab's gap and edges are those of the whole thin slab at its k-points, surface states and underside included, so they aren't the material's own. Those points omit Γ, so they can overstate even the slab's gap, and serve only to compare states. Where a molecule has no bound empty level, its LUMO is a state of its box. The dipole is the whole cell's, and is positive where its positive end is on top. Bader's charges are left out where their basins were doubtful, and on a slab with covalent bonds between like atoms, where their signs can mislead. Hirshfeld's are on another scale, and are usually several times smaller. ", "in_order": [{"state": "the surface before the step", "is": "a minimum", "lengths_Å": {"Ge49–Ge55": 2.43}, "stiff_vibrations_per_cm": [2051, 2054, 2077], "bonded_neighbours_Å": {"Ge49": "Ge57 2.43, Ge55 2.43, Ge45 2.45, I84 2.58", "Ge55": "H78 1.54, Ge53 2.43, Ge49 2.43, Ge38 2.44"}, "hirshfeld_charges_e": {"Ge49": 0.06, "Ge55": 0.05}, "gap_eV": {"r²SCAN+rVV10": 2.06, "HSE06-D3(BJ)": 2.41}, "band_edges_from_the_vacuum_eV": {"r²SCAN+rVV10": {"highest_filled": -5.19, "lowest_empty": -3.13}, "HSE06-D3(BJ)": {"highest_filled": -5.37, "lowest_empty": -2.95}}, "dipole_e_Å": -0.18}, {"state": "the arriving gas", "is": "a molecule of HI", "lengths_Å": {"I85–H86": 1.61}, "stiff_vibrations_per_cm": [2345], "bonded_neighbours_Å": {"I85": "H86 1.61", "H86": "I85 1.61"}, "hirshfeld_charges_e": {"I85": -0.04, "H86": 0.04}, "homo_lumo_gap_eV": {"r²SCAN+rVV10": 5.61, "HSE06-D3(BJ)": 6.2}}, {"state": "the adsorbed complex", "is": "a minimum off the path, the lowest that was found with the gas whole, which may lie at another site", "energy_eV": -0.24, "lengths_Å": {"I85–H86": 1.63, "H86–I84": 2.67, "I85–I84": 4.31}, "stiff_vibrations_per_cm": [2057, 2058, 2075, 2090], "bonded_neighbours_Å": {"I84": "Ge49 2.60", "I85": "H86 1.63", "H86": "I85 1.63"}, "hirshfeld_charges_e": {"I84": -0.02, "I85": -0.03, "H86": 0.01}, "gap_eV": {"r²SCAN+rVV10": 2.03, "HSE06-D3(BJ)": 2.39}, "dipole_e_Å": -0.3}, {"state": "the surface after the step", "is": "a minimum", "energy_eV": 1.31, "lengths_Å": {"Ge49–I85": 2.61, "Ge55–H86": 1.55, "I85–H86": 3.11, "Ge49–Ge55": 3.51}, "stiff_vibrations_per_cm": [1946, 2053, 2107, 2114], "bonded_neighbours_Å": {"Ge49": "Ge57 2.48, Ge45 2.67, I85 2.61, I84 2.68", "Ge55": "H78 1.53, H86 1.55, Ge38 2.39, Ge53 2.41", "I85": "Ge49 2.61", "H86": "Ge55 1.55"}, "hirshfeld_charges_e": {"Ge49": 0.14, "Ge55": 0.09, "I85": -0.03, "H86": -0.09}, "gap_eV": {"r²SCAN+rVV10": 1.12, "HSE06-D3(BJ)": 1.49}, "band_edges_from_the_vacuum_eV": {"r²SCAN+rVV10": {"highest_filled": -5.38, "lowest_empty": -4.26}, "HSE06-D3(BJ)": {"highest_filled": -5.57, "lowest_empty": -4.08}}, "dipole_e_Å": -0.35}]}, "structures": {"about": "Positions in Å of the reacting groups and the atoms that hold them, with the vacuum along +z. The minima and saddles are r²SCAN+rVV10's. The slab is periodic in its plane, so two bonded atoms may be printed a cell apart.", "the surface before the step": "Ge38 4.00 4.25 13.21; Ge45 6.00 -0.03 13.25; Ge49 6.00 1.50 15.16; Ge53 2.00 1.42 15.22; Ge55 3.97 2.84 15.19; Ge57 8.03 2.84 15.20; H78 4.00 3.73 16.45; I84 6.01 0.25 17.41", "the surface after the step": "Ge38 3.90 4.33 13.08; Ge45 6.07 -0.09 13.50; Ge49 6.58 0.97 15.90; Ge53 1.97 1.49 15.14; Ge55 3.84 3.02 15.07; Ge57 8.14 2.82 15.36; H78 3.95 3.92 16.30; I84 8.14 -0.04 17.83; I85 4.68 1.02 17.69; H86 5.20 2.29 14.91"}, "run_times": ["r²SCAN+rVV10 relaxation in VASP, with the learned potential PET-MAD choosing the steps, 9 runs (84 to 86 atoms): 478 to 2,198 s each on 32 vCPUs (AMD EPYC, Intel Xeon).", "r²SCAN+rVV10 single point in VASP, after a rough start in RPBE, 9 runs (84 to 86 atoms): 288 to 1,700 s each on 32 vCPUs (AMD EPYC, Intel Xeon).", "search for the step's paths with the learned potential PET-MAD and D3(BJ), 2 runs (86 atoms): 836 to 1,188 s each on 16 vCPUs (AMD EPYC, Intel Xeon).", "starts for a second search with the learned potential PET-MAD and D3(BJ), 2 runs (86 atoms): 134 to 188 s each on 8 vCPUs (AMD EPYC).", "searches for saddles and their ends with a learned potential, and not DFT, 2 runs (86 atoms): 32 to 206 s each on one shared H100.", "single points on a second search's paths with the learned potential PET-MAD and D3(BJ) (86 atoms): 40 s on 4 vCPUs (AMD EPYC).", "r²SCAN+rVV10 relaxation of a molecule in VASP, with the learned potential PET-MAD choosing the steps (2 atoms): 52 s on 8 vCPUs (AMD EPYC).", "r²SCAN+rVV10 single point of a molecule in VASP, after a rough start in RPBE (2 atoms): 125 s on 8 vCPUs (AMD EPYC).", "r²SCAN+rVV10 search for saddles and their ends in VASP, with the learned potential PET-MAD choosing the steps, 2 runs (86 atoms): 38,934 to 79,473 s each on 32 vCPUs (AMD EPYC).", "search for the lowest product with the learned potential PET-MAD and D3(BJ) (86 atoms): 172 s on 16 vCPUs (Intel Xeon).", "rev-vdW-DF2 single point of a molecule in VASP, after a rough start in RPBE (2 atoms): 33 s on 8 vCPUs (AMD EPYC).", "RPBE single point of a molecule in VASP, after a rough start in RPBE (2 atoms): 17 s on 8 vCPUs (AMD EPYC).", "HSE06-D3(BJ) single point of a molecule in VASP, after a rough start in RPBE (2 atoms): 26 s on 8 vCPUs (AMD EPYC).", "rev-vdW-DF2 single point in VASP, after a rough start in RPBE, 4 runs (84 to 86 atoms): 257 to 1,039 s each on 16 vCPUs (AMD EPYC, Intel Xeon).", "RPBE single point in VASP, after a rough start in RPBE, 4 runs (84 to 86 atoms): 216 to 466 s each on 16 vCPUs (AMD EPYC, Intel Xeon).", "HSE06-D3(BJ) single point in VASP, after a rough start in RPBE, 4 runs (84 to 86 atoms): 717 to 996 s each on 32 vCPUs (AMD EPYC, Intel Xeon).", "r²SCAN+rVV10 force constants by finite differences in VASP, 4 runs (84 to 86 atoms): 5,319 to 8,795 s each on 32 vCPUs (AMD EPYC, Intel Xeon).", "r²SCAN+rVV10 force constants by finite differences in VASP (2 atoms): 300 s on 8 vCPUs (AMD EPYC)."]}